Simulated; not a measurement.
{"formula": "KInSiSe2S", "space_group": "C2/m", "property": "electric field gradients and quadrupole couplings", "method": {"name": "r²SCAN+rVV10", "program": "dft", "known_error": "In our tests on 74 crystals, 83 quadrupole couplings of various elements lay typically 10% from the measured ones, and within 25% four times in five, though small ones can be far off."}, "notes": ["The gradients are for atoms at rest. Vzz is the tensor's principal value of largest size. A coupling is the size of eQVzz/h, for the isotope's tabulated quadrupole moment Q (Stone, IAEA, INDC(NDS)-0833, 2021). A site's number counts its element's sites in the structure's order.", "Spin–orbit coupling is left out, which can move the gradients at and beside In. In our tests it moved some heavy elements' by next to nothing, and Bi's in Bi₂Se₃ by over half.", "The remaining notes are on the crystal's structure and ground state.", "The gap in r²SCAN+rVV10 is typically 20 to 30% too narrow, by our tests."], "values": {"sites": {"K": {"Vzz_1e21_V_per_m2": 1.15, "asymmetry": 0.04, "isotope": "39K", "quadrupole_coupling_size_MHz": 1.67, "highest_NQR_line_MHz": 0.835}, "In": {"Vzz_1e21_V_per_m2": -7.25, "asymmetry": 0.11, "Vzz_axis": "towards a neighbouring Se", "isotope": "115In", "quadrupole_coupling_size_MHz": 135, "highest_NQR_line_MHz": 22.5}, "Si": {"Vzz_1e21_V_per_m2": 1.91, "asymmetry": 0.71}, "Se1": {"Vzz_1e21_V_per_m2": 22.5, "asymmetry": 0.1}, "Se2": {"Vzz_1e21_V_per_m2": 25.3, "asymmetry": 0.49}, "S": {"Vzz_1e21_V_per_m2": -11.3, "asymmetry": 0.7, "isotope": "33S", "quadrupole_coupling_size_MHz": 19.0, "highest_NQR_line_MHz": 10.3}}}, "structure": {"cell": {"a": 12.748, "b": 6.695, "c": 9.455, "beta": 123.76}, "sites": [["K", "4i", 0.2202, 0, 0.835], ["In", "4i", 0.3857, 0, 0.599], ["Si", "4i", 0.1066, 0, 0.1775], ["Se", "4i", 0.0958, 0, 0.4048], ["Se", "4i", 0.306, 0, 0.2446], ["S", "4g", 0, 0.2416, 0]], "relaxed_in": "r²SCAN+rVV10", "starting_structure": "a calculated one from the Open Quantum Materials Database"}, "ground_state": {"method": "r²SCAN+rVV10", "program": "dft", "energy_above_hull_meV_per_atom": 87, "magnetic_order": "none"}, "notes_on_the_results": {"notes": ["By Löwdin's projections, In's p orbital along the axis of Vzz holds 0.42 electrons, and the two across it 0.34 each on average. These counts move charge from anions to cations, so they compare only between sites with like neighbours, and to about 0.03 electron. In our tests an imbalance of under 0.2 electron followed the gradient poorly."]}, "run_times": {"this_property": ["r²SCAN+rVV10 single point with electric field gradients (12 atoms, 120 k-points): 6 s on 16 vCPUs (AMD EPYC).", "r²SCAN+rVV10 single point (12 atoms, 120 k-points): 15 s on 16 vCPUs (Intel Xeon).", "Together these used 5.6 vCPU-minutes."]}}